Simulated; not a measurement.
{"formula": "SnS2", "space_group": "P-3m1", "property": "the electronic and static permittivities, Born charges and optical vibrations at Γ", "method": {"name": "the dielectric response, starting from the crystal as relaxed in r²SCAN", "program": "our DFT code", "run_in": "r²SCAN", "as_run": ["Our DFT code calculated the response to a field and the vibrations at Γ by perturbation theory in r²SCAN, for the relaxed crystal. The k-mesh may be coarse for the vibrations. It wasn't refined further, since a small error in their forces would change the static permittivity by under 4%."], "by_quantity": ["birefringence: r²SCAN, of the electrons alone, at long wavelengths; in size", "refractive index: r²SCAN, of the electrons alone, at long wavelengths"], "in_general": "Perturbation theory gives the electronic permittivity and, except in most magnets, the Born charges. Where it can't take the ground state's functional, another stands in. Harmonic vibrations give the ions' part. Against measurements, r²SCAN's electronic permittivity was typically 5% off (HSE06's 2%), at worst 31% high or 66% low, and the top frequency 3%. Across 120 crystals, r²SCAN's static permittivity was typically 4% off below 20, and 21% above. Our DFT code gives the electrons' response and force constants. A repeat uses VASP. Our own scripts take slopes where runs give only forces or Berry phases, impose symmetry and sum rules, find the modes, and apply Gonze and Lee's formulas."}, "notes": ["Our DFT code calculated the response to a field and the vibrations at Γ by perturbation theory in r²SCAN, for the relaxed crystal. The k-mesh may be coarse for the vibrations. It wasn't refined further, since a small error in their forces would change the static permittivity by under 4%."], "structure": {"cell": {"a": 3.673, "c": 6.275}, "sites": [["Sn", "1a", 0, 0, 0], ["S", "2d", "1/3", "2/3", 0.233]], "relaxed_in": "r²SCAN", "starting_structure": "a measured one from the Crystallography Open Database"}, "values": {"electronic_permittivity": 6.13, "static_permittivity": 12.3, "refractive_index": 2.476, "birefringence": 0.602, "lowest_optical_vibration_at_Γ_in_cm⁻¹": 203, "highest_vibration_at_Γ_without_the_longitudinal_shift_in_cm⁻¹": 345, "highest_vibration_at_Γ_with_the_longitudinal_shift_in_cm⁻¹": 357}, "notes_on_the_results": {"notes": ["Electronic permittivity ε∞, with the ions held: 7.08 in the plane of a and b and 4.24 along c, with a mean of 6.13. Well below the gap and above the vibrations, the mean gives a refractive index of 2.476, and the birefringence is 0.602, with the lower index for a field along c.", "Born charges in e, as means over directions: Sn +3.77 (principal values +1.53, +4.89 and +4.89), S −1.88 (principal values −2.44, −2.44 and −0.77).", "Static permittivity, with the ions free and the cell held: 16.2 in the plane of a and b and 4.55 along c, with a mean of 12.3. Of the 6.16 that the ions add to the mean, 6.06 comes from the vibration at 206 cm⁻¹ (kinetic energy 65% S and 35% Sn). The polar vibrations' mean frequency, weighted by what each adds and taken over inverse squares, is 207 cm⁻¹.", "Optical vibrations at Γ, without the longitudinal shift, in cm⁻¹: 203 (×2), 206* (×2), 313, 345*. Those marked * are infrared-active. The lowest one's kinetic energy is 100% S, and the highest one's 65% S and 35% Sn. With the field that a long polar wave brings, the highest frequency in any direction is 357 cm⁻¹."]}, "run_times": {"this_calculation": ["Our DFT code, r²SCAN DFPT Γ-point phonons, permittivity and Born charges with their ground state (3 atoms, 243 k-points, 400-point k-mesh for the field's response in a reduced basis): 87 s on 4 vCPUs (Intel Xeon)."]}}